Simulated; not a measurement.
{"formula": "Sr2Rh4ZnAs3", "space_group": "P-4m2", "property": "relaxed structure and formation energy", "method": {"name": "r²SCAN", "program": "dft", "known_error": "On compounds other than oxides and halides in our tests, it missed measured formation enthalpies by 0.06 eV per atom and volumes by 1.6% on average. Its competing phases and elements may have used any of our builds. Put on one zero, their energies agreed within 0.13 meV per atom in nine of ten, but about one magnetic run in fifty ended in another state."}, "notes": ["A learned potential took the relaxation's first steps, and DFT finished it. No distortion of lower symmetry was looked for, except any that an order of spins or orbitals brings, so the crystal may be unstable against one.", "The hull is built from a list of measured and predicted phases of these elements, in the same method. Most of those were relaxed by a learned potential and then loosely by DFT, which in a few left the potential's cell as it was.", "In our tests the cohesive energies of 22 transition metals missed by 0.4 eV per atom on average, and a compound carries its elements' errors in proportion.", "The states at the Fermi level are averaged over about 0.1 eV.", "A label such as Rh1 counts that element's sites, in the structure's order.", "Our list of phases has no other structure of this formula, so none was compared."], "structure": {"cell": {"a": 4.26, "c": 10.171}, "sites": [["Sr", "2g", 0, 0.5, 0.2547], ["Rh", "1a", 0, 0, 0], ["Rh", "1b", 0.5, 0.5, 0], ["Rh", "2g", 0, 0.5, 0.6264], ["Zn", "1c", 0.5, 0.5, 0.5], ["As", "1d", 0, 0, 0.5], ["As", "2g", 0, 0.5, 0.8661]], "relaxed_in": "r²SCAN", "before_relaxation": {"source": "a calculated one from the Alexandria database", "space_group": "P-4m2", "cell": {"a": 4.276, "c": 10.354}, "sites": [["Sr", "2g", 0, 0.5, 0.2549], ["Rh", "1a", 0, 0, 0], ["Rh", "1b", 0.5, 0.5, 0], ["Rh", "2g", 0, 0.5, 0.6288], ["Zn", "1c", 0.5, 0.5, 0.5], ["As", "1d", 0, 0, 0.5], ["As", "2g", 0, 0.5, 0.8665]]}}, "values": {"formation_energy_eV_per_atom": -0.807, "energy_above_hull_meV_per_atom": 30, "cohesive_energy_eV_per_atom": 4.35, "band_gap_eV": 0.0, "states_at_fermi_level_per_eV_per_atom": 0.53, "unenhanced_sommerfeld_coefficient_mJ_per_K2_per_mol_of_atoms": 1.26, "density_g_per_cm3": 7.89, "volume_Å3_per_atom": 18.46, "magnetic_order": "none", "dimensions_of_bonding": 3, "is_polar": false, "nearest_neighbours_Å": {"Rh–As": 2.44, "Rh–Zn": 2.49, "Sr–Rh": 3.25}, "neighbours": {"Sr": "8 Rh (4 at 3.25 and 4 at 3.35 Å), 6 As (4 at 3.25 and 2 at 3.28 Å) and 2 Zn at 3.28 Å [SrAs₆ trigonal prism; 1 more As at 3.95 Å]", "Rh1 and Rh2": "4 As at 2.53 Å, 4 Rh at 3.01 Å and 4 Sr at 3.35 Å [RhAs₄ tetrahedron, angles 107 to 115°]", "Rh3": "3 As (1 at 2.44 and 2 at 2.49 Å), 2 Zn at 2.49 Å and 4 Sr at 3.25 Å", "Zn": "4 Rh at 2.49 Å, 4 As at 3.01 Å and 4 Sr at 3.28 Å", "As1": "4 Rh at 2.49 Å, 4 Zn at 3.01 Å and 4 Sr at 3.28 Å", "As2": "5 Rh (1 at 2.44 and 4 at 2.53 Å) and 4 Sr at 3.25 Å"}, "lowest_mixture_of_other_formulas": [{"formula": "SrRh2As2", "space_group": "I4/mmm", "share_of_atoms": 0.4, "formation_energy_eV_per_atom": -0.89, "structure_is_from": "the Materials Project"}, {"formula": "SrRhAs", "space_group": "P2_13", "share_of_atoms": 0.36, "formation_energy_eV_per_atom": -0.998, "structure_is_from": "OQMD"}, {"formula": "Rh6Zn5As", "space_group": "Immm", "share_of_atoms": 0.24, "formation_energy_eV_per_atom": -0.507, "structure_is_from": "Alexandria"}], "energy_above_that_mixture_meV_per_atom": 30}, "notes_on_the_results": {"notes": ["Through its 6 As, Sr shares faces with 2 Sr, edges with 2 Sr, 9 Rh and 2 Zn, and corners with 8 Sr (Sr–As–Sr 125 to 136°), 10 Rh and 4 Zn. Through their 4 As, Rh1 and Rh2 each share edges with 4 Sr and 4 Rh, and corners with 8 Sr and 8 Rh (Rh–As–Rh 115 to 123°). Through its 3 As, Rh3 shares edges with 5 Sr and 2 Zn, and corners with 2 Sr, 10 Rh (Rh–As–Rh 105 to 123°) and 4 Zn. Through its 4 As, Zn shares edges with 4 Sr, 4 Rh and 4 Zn, and corners with 8 Sr, 8 Rh and 4 Zn (Zn–As–Zn 180°).", "The formation energy is relative to fcc Sr (ferromagnetic in r²SCAN, unlike the real metal; the moments lower that metal by about 8 meV per Sr atom), fcc Rh, hcp Zn and black As (not its usual form).", "No lower state came from starting with parallel or opposed spins."]}, "run_times": {"relaxation_and_ground_state": ["The learned potential PET-MAD, first guess at the structure, which DFT may not use (10 atoms): 10 s on 4 vCPUs (AMD EPYC).", "r²SCAN single point, 9 runs (10 atoms): from 12 s (192 k-points, light settings) to 58 s (192 k-points, spin-polarised, light settings) on 4 vCPUs (AMD EPYC), summing to 3.8 min.", "r²SCAN single point, 3 runs (20 atoms, spin-polarised, light settings): from 21 s (98 k-points) to 44 s (128 k-points) on 16 vCPUs (AMD EPYC), summing to 89 s.", "r²SCAN relaxation (10 atoms, 196 k-points, 6 steps): 35 s on 4 vCPUs (AMD EPYC).", "r²SCAN single point with band energies (10 atoms, 256 k-points, bands at 126 k-points): 18 s on 16 vCPUs (AMD EPYC).", "Together these used 47 vCPU-minutes."]}}